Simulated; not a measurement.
{"formula": "C16H19I3N2", "space_group": "C2/m", "property": "relaxed structure and formation energy", "method": {"name": "r²SCAN+rVV10", "program": "dft", "known_error": "On molecular and organic crystals with hydrogen in our tests, none with a Hubbard U, it put 14 formation energies 0.1 eV per atom below their measured enthalpies, and made volumes 5% too small, on average. Its competing phases and elements may have used any of our builds. Put on one zero, their energies agreed within 0.13 meV per atom in nine of ten, but about one magnetic run in fifty ended in another state."}, "notes": ["The values with spin–orbit coupling rest on a further run, with no atom moved. All the others leave it out.", "The hull is built from a list of measured and predicted phases of these elements, in the same method. Most of those were relaxed by a learned potential and then loosely by DFT, which in a few left the potential's cell as it was.", "The formation energy leaves out zero-point energy, which matters with so much hydrogen.", "The cohesive energy is relative to free atoms, and not to free molecules.", "An organic compound can lie far above the hull and still keep, since its bonds change only over high barriers.", "The groups are judged by their atoms' distances, and leave out bonds to metals.", "A label such as C1 counts that element's sites, in the structure's order.", "The formation energy is relative to graphite, H₂ molecules, N₂ molecules and solid I₂.", "Our list of phases has no other structure of this formula, so none was compared."], "caution": "Some of these results are doubtful; see the notes after them.", "values": {"formation_energy_eV_per_atom": -0.064, "energy_above_hull_meV_per_atom": 175, "cohesive_energy_eV_per_atom": 4.61, "band_gap_eV": 1.24, "gap_is_direct": true, "least_direct_gap_eV": 1.24, "density_g_per_cm3": 2.24, "volume_Å3_per_atom": 11.52, "magnetic_order": "none", "formation_energy_with_spin_orbit_eV_per_atom": -0.063, "band_gap_with_spin_orbit_eV": 1.26, "least_direct_gap_with_spin_orbit_eV": 1.26, "covalent_groups_of_non_metals_per_formula_unit": {"C16H19N2": 1, "I3": 1}, "dimensions_of_bonding": 0, "is_polar": false, "nearest_neighbours_Å": {"C–H": 1.08, "C–C": 1.36, "C–N": 1.36, "I–I": 2.92}, "neighbours": {"C1, C2, C3, C6, C7, C8, C9, C14 and C15": "1 H at 1.08 to 1.09 Å and 2 C at 1.36 to 1.43 Å (C–C–C 118 to 128°)", "C4": "1 H at 1.08 Å, 1 N at 1.36 Å and 1 C at 1.37 Å (N–C–C 122°)", "C5 and C13": "1 N at 1.36 to 1.38 Å and 2 C at 1.41 to 1.43 Å", "C10": "3 C (2 at 1.41 and 1 at 1.43 Å)", "C11, C12 and C16": "3 H at 1.08 to 1.09 Å and 1 N at 1.45 to 1.46 Å", "H1, H2, H3, H4, H5, H6, H7, H8, H9, H10, H11, H12, H13, H14, H15 and H16": "1 C at 1.08 to 1.09 Å", "N1 and N2": "3 C at 1.36 to 1.46 Å", "I1 and I2": "2 I at 2.92 to 2.95 Å (180° apart)", "I3 and I4": "1 I at 2.92 to 2.95 Å"}, "lowest_mixture_of_other_formulas": [{"formula": "CH4", "space_group": "I-43m", "share_of_atoms": 0.344, "formation_energy_eV_per_atom": -0.258, "structure_is_from": "the Materials Project"}, {"formula": "C", "share_of_atoms": 0.331}, {"formula": "NH4I", "space_group": "P4/nmm", "share_of_atoms": 0.225, "formation_energy_eV_per_atom": -0.499, "structure_is_from": "the Materials Project"}, {"formula": "NH4I3", "space_group": "Pnma", "share_of_atoms": 0.1, "formation_energy_eV_per_atom": -0.387, "structure_is_from": "the Materials Project"}], "energy_above_that_mixture_meV_per_atom": 175}, "structure": {"cell": {"a": 19.855, "b": 6.525, "c": 14.29, "beta": 95.52}, "sites": [["C", "4i", 0.1334, 0, 0.2135], ["C", "4i", 0.1614, 0, 0.3072], ["C", "4i", 0.1752, 0, 0.1426], ["C", "4i", 0.2302, 0, 0.3249], ["C", "4i", 0.2461, 0, 0.1613], ["C", "4i", 0.2708, 0, 0.9963], ["C", "4i", 0.2774, 0, 0.8273], ["C", "4i", 0.2919, 0, 0.0901], ["C", "4i", 0.3115, 0, 0.7483], ["C", "4i", 0.3112, 0, 0.9189], ["C", "4i", 0.3445, 0, 0.2795], ["C", "4i", 0.3796, 0, 0.5852], ["C", "4i", 0.3831, 0, 0.7559], ["C", "4i", 0.3826, 0, 0.9261], ["C", "4i", 0.4177, 0, 0.8476], ["C", "4i", 0.4902, 0, 0.6856], ["H", "4i", 0.079, 0, 0.1968], ["H", "4i", 0.1303, 0, 0.3654], ["H", "4i", 0.1533, 0, 0.0704], ["H", "4i", 0.2168, 0, 0.9749], ["H", "4i", 0.2225, 0, 0.8195], ["H", "4i", 0.2556, 0, 0.3954], ["H", "4i", 0.283, 0, 0.6799], ["H", "4i", 0.3456, 0, 0.1119], ["H", "4i", 0.3539, 0, 0.3555], ["H", "4i", 0.4112, 0, 0.9947], ["H", "4i", 0.4156, 0, 0.5325], ["H", "4i", 0.4724, 0, 0.8566], ["H", "4i", 0.4931, 0, 0.3847], ["H", "8j", 0.0106, 0.3633, 0.7227], ["H", "8j", 0.1333, 0.3629, 0.7486], ["H", "8j", 0.1523, 0.3637, 0.4257], ["N", "4i", 0.2714, 0, 0.2545], ["N", "4i", 0.4168, 0, 0.6777], ["I", "2a", 0, 0, 0], ["I", "2c", 0, 0, 0.5], ["I", "4i", 0.0757, 0, 0.8348], ["I", "4i", 0.1431, 0, 0.5789]], "relaxed_in": "r²SCAN+rVV10", "before_relaxation": {"source": "a measured one from the Crystallography Open Database", "space_group": "C2/m", "cell": {"a": 19.876, "b": 6.613, "c": 14.442, "beta": 95.11}, "sites": [["C", "4i", 0.1319, 0, 0.214], ["C", "4i", 0.1609, 0, 0.3078], ["C", "4i", 0.1724, 0, 0.1446], ["C", "4i", 0.2277, 0, 0.3233], ["C", "4i", 0.2453, 0, 0.1631], ["C", "4i", 0.2692, 0, 0.9977], ["C", "4i", 0.2775, 0, 0.8304], ["C", "4i", 0.2883, 0, 0.0881], ["C", "4i", 0.3105, 0, 0.7535], ["C", "4i", 0.3107, 0, 0.9192], ["C", "4i", 0.3424, 0, 0.2755], ["C", "4i", 0.3804, 0, 0.5885], ["C", "4i", 0.3815, 0, 0.7579], ["C", "4i", 0.3818, 0, 0.9268], ["C", "4i", 0.4171, 0, 0.8475], ["C", "4i", 0.4903, 0, 0.6862], ["H", "4i", 0.0842, 0, 0.2007], ["H", "4i", 0.1331, 0, 0.358], ["H", "4i", 0.153, 0, 0.082], ["H", "4i", 0.2218, 0, 0.9817], ["H", "4i", 0.2295, 0, 0.824], ["H", "4i", 0.2472, 0, 0.3858], ["H", "4i", 0.2852, 0, 0.6945], ["H", "4i", 0.3355, 0, 0.1052], ["H", "4i", 0.3546, 0, 0.3414], ["H", "4i", 0.4059, 0, 0.9866], ["H", "4i", 0.411, 0, 0.5407], ["H", "4i", 0.4651, 0, 0.8536], ["H", "4i", 0.4927, 0, 0.3739], ["H", "8j", 0.0052, 0.3834, 0.7219], ["H", "8j", 0.1401, 0.3834, 0.7539], ["H", "8j", 0.1484, 0.3834, 0.4156], ["N", "4i", 0.27, 0, 0.2529], ["N", "4i", 0.4157, 0, 0.6794], ["I", "2a", 0, 0, 0], ["I", "2c", 0, 0, 0.5], ["I", "4i", 0.0753, 0, 0.8365], ["I", "4i", 0.1418, 0, 0.5765]]}}, "measured": ["Measured at 100 K: a = 19.876 Å, b = 6.613 Å, c = 14.442 Å and β = 95.11° (Fun et al., Acta Crystallographica E, 2011; COD 2231309). The relaxed volume is 2.5% smaller. In the measured cell, the relaxed fractional coordinates put every atom but H within 0.08 Å of its measured place, and every H within 0.22 Å. A measured place of H is often rough, above all where it was found with X-rays, which hardly see H and put it too near the atom that it is bonded to. One C atom's nearest N in the measured crystal lies at 1.35 Å, and in the relaxed one those two lie 1.38 Å apart. Either the calculation or the measurement may be at fault, since published coordinates are often much less sure than the cell."], "notes_on_the_results": {"notes": ["DFT reaches this structure both by itself and after a learned potential has taken the relaxation's first steps. No distortion of lower symmetry was looked for, except any that an order of spins or orbitals brings, so the crystal may be unstable against one.", "The strongest bonds, judged by their lengths, form separate C₁₆H₁₉N₂ and I₃ groups, and the shortest contact between those is H–H at 2.43 Å. That joins two of one kind of part, and not parts of different kinds. Between atoms other than H it is C–C at 3.27 Å.", "No moments survive from a start with parallel spins.", "The band gap is direct, at the zone-boundary point k = (1, 0, 0). Here k is in the reciprocal axes of the conventional cell.", "In our tests on crystals of molecules, so narrow a gap in r²SCAN+rVV10 was typically 25 to 40% narrower than HSE06's, which may itself be too narrow."]}, "run_times": {"relaxation_and_ground_state": ["The learned potential PET-MAD, first guess at the structure, which DFT may not use (80 atoms): 62 s on 4 vCPUs (AMD EPYC).", "r²SCAN+rVV10 single point, 3 runs (80 atoms): from 10 s (9 k-points) to 29 s (12 k-points, spin-polarised) on 16 vCPUs (Intel Xeon), summing to 59 s.", "r²SCAN+rVV10 relaxation, 3 runs (80 atoms): from 14 s (9 k-points, 10 steps) to 50 s (48 k-points, 2 steps) on 16 vCPUs, summing to 84 s.", "r²SCAN+rVV10 single point with band energies, 2 runs (80 atoms, 12 k-points): 24 s (bands at 40 k-points) and 33 s (bands at 18 k-points) on 16 vCPUs (Intel Xeon).", "r²SCAN+rVV10+SOC single point with band energies (80 atoms, 9 k-points, bands at 7 k-points): 32 s on 16 vCPUs (Intel Xeon).", "Together these used 66 vCPU-minutes."]}}